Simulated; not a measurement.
{"material": "Mo₀.₅W₀.₅S₂ on HfSeS", "family": "stacked monolayers of transition-metal dichalcogenides", "design": {"first": "HfSeS", "second": "Mo0.5W0.5S2"}, "what": "The band offsets of one monolayer on another. The barrier for an electron is the second sheet's conduction edge less the first's, and for a hole the first's valence edge less the second's. Where a sheet's two faces are of different elements, the one named last faces the other sheet. A polar sheet's free structure may be given either way up. No sheet's stability was tested. Structures are Cartesian, in Å.", "method": "Each free sheet is relaxed in r²SCAN+rVV10 within its structure type, after a rough relaxation in PBEsol. Its band edges against the vacuum are HSE06's, with r²SCAN's shift by spin–orbit coupling. A slightly strained common cell, relaxed in r²SCAN+rVV10, adds the dipole that joining makes. It stands for a twisted or incommensurate stack, on which the spacing and binding depend. The sheets' mixing of states and screening of each other are left out, as are excitons, and an alloy is one ordered cell. All is in VASP, without spin polarisation.", "check_against_measurements": {"summary": "Five measured barriers for electrons, all between dichalcogenides of Mo, W or Pt, were missed by 0.07 eV on average, and the difference between two that share a sheet by 0.13 eV, against 0.29 for predicting no change. Three are differences of excitons' energies that neglect their binding, so are probably too small (Baranowski 2017, Catanzaro 2023, Zhao 2024), one is converted from a valence offset (Li 2021, with Goryca 2019's gaps), and the only one from tunnelling spectra was missed by 0.26 eV (Zhang 2025). No polar sheet, no sheet of Zr, Hf or Pd, and no gap or binding energy was checked.", "properties": {"barrier for electrons": {"bar": "missed, with only five measured junctions and four independent changes, where it asks for six of each (their error in a change was 0.13 eV, against 0.29 for predicting none)", "least_change_taken_as_resolved": "0.3 eV"}}, "failed": {"barrier for holes": "an error in a change of 1.12 eV, against a bar of 0.35 and 1.07 for predicting no change, mostly through three doubtful measurements among nine"}}, "caution": "Some of these results are doubtful; see the notes after them.", "first": {"name": "HfSeS", "formula": "HfSeS", "structure_type": "octahedra, like CdI₂", "edges_against_the_facing_vacuum_eV": {"r2SCAN": {"valence": -6.076, "conduction": -4.917}, "HSE06": {"valence": -6.325, "conduction": -4.769}, "HSE06_with_spin_orbit_shift": {"valence": -6.178, "conduction": -4.767}}, "edges_in_this_cell's_zone": ["Γ", "M"], "gap_eV": 1.411, "least_direct_gap_eV": 2.289, "vacuum_rise_from_far_to_facing_side_eV": -0.069, "before_relaxing": {"symbols": ["S", "Hf", "Se"], "cell": [[3.6465, 0.0, 0.0], [-1.82325, 3.157962, 0.0], [0.0, 0.0, 17.129279]], "positions": [[-0.0, 2.105308, 7.0], [0.0, 0.0, 8.438812], [1.82325, 1.052654, 10.129279]]}, "relaxed": {"symbols": ["S", "Hf", "Se"], "cell": [[3.689182, 0.0, 0.0], [-1.844591, 3.194925, 0.0], [0.0, 0.0, 16.992775]], "positions": [[-0.0, 2.12995, 7.0], [-0.0, 0.0, 8.385896], [1.844591, 1.064975, 9.992775]]}}, "second": {"name": "Mo0.5W0.5S2", "formula": "MoWS4", "structure_type": "trigonal prisms, with the metals ordered in a 2×2 cell", "edges_against_the_facing_vacuum_eV": {"r2SCAN": {"valence": -6.015, "conduction": -4.175}, "HSE06": {"valence": -6.237, "conduction": -4.026}, "HSE06_with_spin_orbit_shift": {"valence": -6.098, "conduction": -4.047}}, "edges_in_this_cell's_zone": ["K", "K"], "gap_eV": 2.051, "least_direct_gap_eV": 2.051, "vacuum_rise_from_far_to_facing_side_eV": 0.0, "before_relaxing": {"symbols": ["S", "Mo", "S", "S", "Mo", "S", "S", "W", "S", "S", "W", "S"], "cell": [[6.3142, 0.0, 0.0], [-3.1571, 5.468258, 0.0], [0.0, 0.0, 17.153204]], "positions": [[-0.0, 1.822753, 7.0], [0.0, 0.0, 8.576602], [-0.0, 1.822753, 10.153204], [-1.57855, 4.556881, 7.0], [-1.57855, 2.734129, 8.576602], [-1.57855, 4.556881, 10.153204], [3.1571, 1.822753, 7.0], [3.1571, 0.0, 8.576602], [3.1571, 1.822753, 10.153204], [1.57855, 4.556881, 7.0], [1.57855, 2.734129, 8.576602], [1.57855, 4.556881, 10.153204]]}, "relaxed": {"symbols": ["S", "Mo", "S", "S", "Mo", "S", "S", "W", "S", "S", "W", "S"], "cell": [[6.349885, 0.000298, 0.0], [-3.174685, 5.498715, 0.0], [0.0, 0.0, 17.119215]], "positions": [[0.002468, 1.83433, 7.0], [0.004849, 0.0028, 8.559608], [0.002468, 1.83433, 10.119215], [-1.584874, 4.583688, 7.0], [-1.582493, 2.752157, 8.559608], [-1.584874, 4.583688, 10.119215], [3.172849, 1.831845, 7.001734], [-0.004997, 5.49583, 8.559608], [3.172849, 1.831845, 10.117481], [1.585507, 4.581203, 7.001734], [1.582345, 2.746472, 8.559608], [1.585507, 4.581203, 10.117481]]}}, "alignment": "type II, with electrons in HfSeS and holes in Mo₀.₅W₀.₅S₂, 1.35 eV apart", "barriers_from_first_into_second_eV": {"electron": 0.699, "hole": -0.059}, "stack": {"principal_strains": [[-0.0223, -0.0224], [0.024, 0.024]], "spacing_A": 3.351, "rigid_binding_meV_per_A2": 15.79, "rise_of_second_sheet_by_the_dipole_eV": -0.021, "before_relaxing": {"symbols": ["S", "Hf", "Se", "S", "Hf", "Se", "S", "Hf", "Se", "S", "Hf", "Se", "S", "Hf", "Se", "S", "Hf", "Se", "S", "Hf", "Se", "S", "Hf", "Se", "S", "Hf", "Se", "S", "Hf", "Se", "S", "Hf", "Se", "S", "Hf", "Se", "S", "Hf", "Se", "S", "Mo", "S", "S", "Mo", "S", "S", "W", "S", "S", "W", "S", "S", "Mo", "S", "S", "Mo", "S", "S", "W", "S", "S", "W", "S", "S", "Mo", "S", "S", "Mo", "S", "S", "W", "S", "S", "W", "S", "S", "Mo", "S", "S", "Mo", "S", "S", "W", "S", "S", "W", "S"], "cell": [[13.004133, 0.0, 0.0], [6.502571, 11.261619, 0.0], [0.0, 0.0, 23.51399]], "positions": [[11.504057, 8.951543, 9.992775], [10.003645, 10.395341, 8.606879], [9.503395, 8.374024, 7.0], [15.005131, 8.085265, 9.992775], [13.504719, 9.529062, 8.606879], [13.004469, 7.507746, 7.0], [5.502072, 7.218987, 9.992775], [17.005793, 8.662784, 8.606879], [16.505543, 6.641468, 7.0], [9.003146, 6.352708, 9.992775], [7.502734, 7.796506, 8.606879], [7.002484, 5.775189, 7.0], [12.50422, 5.48643, 9.992775], [11.003808, 6.930227, 8.606879], [10.503558, 4.908911, 7.0], [3.001161, 4.620151, 9.992775], [14.504882, 6.063949, 8.606879], [14.004632, 4.042633, 7.0], [6.502235, 3.753873, 9.992775], [5.001822, 5.19767, 8.606879], [4.501573, 3.176354, 7.0], [10.003309, 2.887595, 9.992775], [8.502896, 4.331392, 8.606879], [8.002647, 2.310076, 7.0], [13.504383, 2.021316, 9.992775], [12.003971, 3.465114, 8.606879], [11.503721, 1.443797, 7.0], [4.001324, 1.155038, 9.992775], [2.500911, 2.598835, 8.606879], [2.000662, 0.577519, 7.0], [7.502398, 0.288759, 9.992775], [6.001985, 1.732557, 8.606879], [12.004307, 10.97286, 7.0], [17.506042, 10.6841, 9.992775], [9.503059, 0.866278, 8.606879], [15.505381, 10.106581, 7.0], [8.002983, 9.817822, 9.992775], [0.0, 0.0, 8.606879], [6.002321, 9.240303, 7.0], [10.060829, 3.922465, 16.51399], [10.058387, 5.797943, 14.954382], [10.060829, 3.922465, 13.394775], [11.686219, 1.10706, 16.51399], [11.683777, 2.982538, 14.954382], [11.686219, 1.10706, 13.394775], [6.814466, 3.925162, 16.512256], [10.06848, 0.173107, 14.954382], [6.814466, 3.925162, 13.396509], [8.439856, 1.109757, 16.512256], [8.44309, 2.988512, 14.954382], [8.439856, 1.109757, 13.396509], [3.558762, 3.922465, 16.51399], [16.560454, 5.797943, 14.954382], [3.558762, 3.922465, 13.394775], [5.184152, 1.10706, 16.51399], [5.18171, 2.982538, 14.954382], [5.184152, 1.10706, 13.394775], [13.316533, 3.925162, 16.512256], [3.566414, 0.173107, 14.954382], [13.316533, 3.925162, 13.396509], [1.93779, 1.109757, 16.512256], [1.941024, 2.988512, 14.954382], [1.93779, 1.109757, 13.396509], [13.312114, 9.553274, 16.51399], [13.309672, 11.428752, 14.954382], [13.312114, 9.553274, 13.394775], [14.937504, 6.737869, 16.51399], [14.935062, 8.613348, 14.954382], [14.937504, 6.737869, 13.394775], [10.065752, 9.555971, 16.512256], [13.319766, 5.803916, 14.954382], [10.065752, 9.555971, 13.396509], [11.691142, 6.740566, 16.512256], [11.694376, 8.619321, 14.954382], [11.691142, 6.740566, 13.396509], [6.810048, 9.553274, 16.51399], [19.811739, 11.428752, 14.954382], [6.810048, 9.553274, 13.394775], [8.435438, 6.737869, 16.51399], [8.432996, 8.613348, 14.954382], [8.435438, 6.737869, 13.394775], [16.567818, 9.555971, 16.512256], [6.817699, 5.803916, 14.954382], [16.567818, 9.555971, 13.396509], [5.189075, 6.740566, 16.512256], [5.192309, 8.619321, 14.954382], [5.189075, 6.740566, 13.396509]]}, "relaxed": {"symbols": ["S", "Hf", "Se", "S", "Hf", "Se", "S", "Hf", "Se", "S", "Hf", "Se", "S", "Hf", "Se", "S", "Hf", "Se", "S", "Hf", "Se", "S", "Hf", "Se", "S", "Hf", "Se", "S", "Hf", "Se", "S", "Hf", "Se", "S", "Hf", "Se", "S", "Hf", "Se", "S", "Mo", "S", "S", "Mo", "S", "S", "W", "S", "S", "W", "S", "S", "Mo", "S", "S", "Mo", "S", "S", "W", "S", "S", "W", "S", "S", "Mo", "S", "S", "Mo", "S", "S", "W", "S", "S", "W", "S", "S", "Mo", "S", "S", "Mo", "S", "S", "W", "S", "S", "W", "S"], "cell": [[13.004133, 0.0, 0.0], [6.502571, 11.261619, 0.0], [0.0, 0.0, 23.485486]], "positions": [[11.504139, 8.949161, 10.064626], [10.003633, 10.395491, 8.640337], [9.503704, 8.374179, 7.0], [15.005211, 8.089309, 10.063412], [13.504235, 9.528567, 8.639796], [13.004247, 7.507523, 7.000264], [5.505201, 7.221887, 10.056903], [17.004845, 8.663071, 8.639474], [16.50536, 6.642235, 7.00026], [9.006595, 6.350564, 10.055866], [7.50277, 7.797727, 8.637649], [7.002204, 5.77501, 7.000167], [12.505835, 5.484489, 10.06403], [11.00405, 6.930551, 8.639097], [10.504028, 4.90738, 7.000269], [2.997654, 4.623118, 10.058489], [14.503485, 6.064001, 8.639268], [14.003672, 4.042262, 7.000199], [6.499289, 3.752918, 10.051079], [5.000325, 5.197347, 8.636758], [4.50053, 3.175798, 7.00007], [10.002338, 2.882925, 10.062658], [8.503693, 4.331209, 8.637245], [8.002534, 2.309412, 7.000191], [13.503451, 2.021137, 10.065754], [12.003974, 3.464639, 8.640615], [11.503971, 1.443338, 7.000151], [3.99704, 1.155612, 10.063938], [2.499821, 2.598167, 8.639604], [1.999906, 0.577477, 7.000244], [7.500228, 0.286601, 10.061673], [6.002151, 1.730981, 8.638174], [12.003153, 10.972707, 7.000218], [17.507455, 10.685133, 10.064462], [9.503746, 0.865226, 8.639609], [15.505404, 10.106439, 7.000037], [8.005275, 9.818186, 10.062859], [-9.6e-05, 0.000208, 8.640262], [6.002435, 9.241212, 7.00015], [10.060002, 3.922737, 16.483838], [10.057049, 5.799309, 14.948548], [10.059449, 3.926523, 13.41293], [11.685317, 1.105573, 16.482208], [11.682739, 2.981931, 14.945577], [11.6841, 1.107217, 13.405808], [6.81581, 3.925996, 16.484242], [10.071538, 0.173257, 14.945738], [6.819193, 3.927652, 13.422671], [8.443389, 1.111001, 16.480771], [8.445778, 2.990371, 14.949996], [8.445038, 1.113898, 13.4146], [3.556475, 3.921652, 16.484257], [3.553982, 5.795549, 14.949631], [3.560556, 3.918191, 13.414496], [5.18335, 1.104618, 16.483848], [5.181499, 2.980245, 14.950276], [5.187278, 1.105546, 13.4109], [13.317519, 3.926227, 16.480175], [3.56909, 0.173534, 14.945917], [13.31955, 3.926231, 13.409406], [1.940423, 1.111147, 16.47925], [1.941832, 2.988533, 14.94667], [1.941969, 1.110003, 13.411062], [13.310287, 9.553097, 16.482084], [6.80759, 0.1663, 14.946784], [13.311138, 9.552279, 13.407078], [14.935713, 6.736067, 16.483455], [14.93295, 8.611332, 14.946247], [14.93574, 6.733495, 13.409022], [10.066881, 9.557628, 16.480619], [13.321291, 5.803962, 14.946017], [10.066291, 9.557565, 13.410378], [11.694192, 6.7427, 16.480172], [11.695061, 8.62158, 14.946237], [11.691982, 6.744839, 13.412757], [6.807713, 9.553966, 16.482927], [0.30342, 0.166873, 14.944877], [6.803792, 9.550759, 13.410657], [8.434675, 6.737085, 16.485486], [8.430337, 8.61384, 14.94821], [8.429832, 6.739646, 13.416991], [16.568338, 9.557358, 16.480764], [6.819519, 5.804885, 14.951883], [16.567458, 9.554609, 13.411049], [5.191032, 6.742311, 16.483234], [5.191578, 8.620328, 14.948748], [5.1887, 6.73825, 13.422565]]}}, "notes_on_the_results": {"warnings": ["One barrier is too near zero for this method to settle the type of alignment."]}, "run_times": ["r²SCAN+rVV10 relaxation of a free sheet in VASP, on 9×9 k-points (3 atoms): 1,118 s on 16 vCPUs (AMD EPYC).", "r²SCAN and HSE06 bands of a free sheet in VASP, on 12×12 k-points (3 atoms): 145 s on 16 vCPUs (Intel Xeon).", "r²SCAN bands of a free sheet with spin–orbit coupling in VASP, on 24×24 k-points (3 atoms): 318 s on 16 vCPUs (Intel Xeon).", "r²SCAN+rVV10 relaxation of a free sheet in VASP, on 5×5 k-points (12 atoms): 887 s on 16 vCPUs (AMD EPYC).", "r²SCAN and HSE06 bands of a free sheet in VASP, on 6×6 k-points (12 atoms): 373 s on 60 vCPUs (Intel Xeon).", "r²SCAN bands of a free sheet with spin–orbit coupling in VASP, on 6×6 k-points (12 atoms): 262 s on 60 vCPUs (Intel Xeon).", "r²SCAN+rVV10 search for the stack's spacing in VASP, on 2×2 k-points (87 atoms): 13,333 s on 60 vCPUs (AMD EPYC).", "r²SCAN+rVV10 relaxation of the stack in VASP, on 2×2 k-points (87 atoms): 3,441 s on 60 vCPUs (AMD EPYC).", "r²SCAN+rVV10 energy and dipole of the stack in VASP, on 2×2 k-points (87 atoms): 1,297 s on 60 vCPUs (Intel Xeon).", "r²SCAN+rVV10 energy and dipole of the stack's lower sheet in VASP, on 2×2 k-points (39 atoms): 619 s on 60 vCPUs (AMD EPYC).", "r²SCAN+rVV10 energy and dipole of the stack's upper sheet in VASP, on 2×2 k-points (48 atoms): 1,415 s on 60 vCPUs (AMD EPYC)."]}